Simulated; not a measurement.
{"formula": "CeEu2TaO6", "space_group": "P2_1/c", "property": "relaxed structure and formation energy", "method": {"name": "r²SCAN+U (U = 1 eV on Ce)", "program": "dft", "known_error": "On oxides and halides of Ce and uranium in our tests, it missed measured formation enthalpies by 0.04 eV per atom on average."}, "notes": ["A learned potential took the relaxation's first steps, and DFT finished it. No distortion of lower symmetry was looked for, except any that an order of spins or orbitals brings, so the crystal may be unstable against one.", "The values with spin–orbit coupling rest on a further run, with no atom moved and the spins started along c. All the others leave it out.", "The hull is built from a list of measured and predicted phases of these elements, in the same method. Most of those were relaxed by a learned potential and then loosely by DFT, which in a few left the potential's cell as it was.", "The energies of the metals with a U, and of O₂, F₂ and Cl₂, each have a shift that is fitted to measured formation enthalpies.", "A label such as O1 counts that element's sites, in the structure's order.", "r²SCAN can make the volume of a compound of divalent Eu 5% too small.", "The electrons with a U may settle in several states, and this is the lowest that a search found in this cell. The moment on Ce is the spin alone, without the orbital moment, which opposes the spin and is usually larger.", "The formation energy isn't corrected for spin–orbit coupling.", "With spin–orbit coupling a gap in r²SCAN+U is usually too narrow, so it needn't be nearer the real one than the gap without.", "r²SCAN+U can choose the wrong magnetic order, or give one to a crystal that really has none."], "caution": "Some of these results are doubtful; see the notes after them.", "structure": {"cell": {"a": 5.823, "b": 6.029, "c": 10.151, "beta": 124.7}, "sites": [["Ce", "2a", 0, 0, 0], ["Eu", "4e", 0.2644, 0.0527, 0.7484], ["Ta", "2d", 0.5, 0, 0.5], ["O", "4e", 0.1652, 0.0425, 0.2741], ["O", "4e", 0.2759, 0.6823, 0.0529], ["O", "4e", 0.3883, 0.2254, 0.0636]], "relaxed_in": "r²SCAN+U (U = 1 eV on Ce)", "before_relaxation": {"source": "a calculated one from the Open Quantum Materials Database", "space_group": "P2_1/c", "cell": {"a": 5.726, "b": 5.987, "c": 10.023, "beta": 124.54}, "sites": [["Ce", "2a", 0, 0, 0], ["Eu", "4e", 0.2649, 0.0559, 0.747], ["Ta", "2d", 0.5, 0, 0.5], ["O", "4e", 0.1557, 0.0515, 0.2749], ["O", "4e", 0.2747, 0.6769, 0.0575], ["O", "4e", 0.401, 0.2214, 0.0705]]}}, "values": {"formation_energy_eV_per_atom": -3.462, "energy_above_hull_meV_per_atom": 20, "band_gap_eV": 0.65, "gap_is_direct": true, "least_direct_gap_eV": 0.65, "density_g_per_cm3": 8.17, "volume_Å3_per_atom": 14.65, "magnetic_order": "ferromagnetic", "kind_of_order_is_decided_in_this_method": true, "net_moment_μB_per_formula_unit": 15.0, "band_gap_with_spin_orbit_eV": 0.36, "dimensions_of_bonding": 3, "is_polar": false, "nearest_neighbours_Å": {"Ta–O": 2.0, "Ce–O": 2.36, "Eu–O": 2.45}, "neighbours": {"Ce": "6 O (2 at 2.36, 2 at 2.38 and 2 at 2.39 Å) [CeO₆ octahedron, angles 86 to 94°]", "Eu": "8 O at 2.45 to 3.04 Å [1 more O at 3.50 Å]", "Ta": "6 O (2 at 2.00 and 4 at 2.01 Å) [TaO₆ octahedron]", "O1": "1 Ta at 2.01 Å, 1 Ce at 2.38 Å and 2 Eu at 2.45 and 2.56 Å", "O2": "1 Ta at 2.00 Å, 1 Ce at 2.36 Å and 3 Eu (1 at 2.47, 1 at 2.76 and 1 at 2.98 Å)", "O3": "1 Ta at 2.01 Å, 1 Ce at 2.39 Å and 3 Eu (1 at 2.48, 1 at 2.72 and 1 at 3.04 Å)"}, "shortest_distances_of_other_pairs_Å": {"Ce–Eu": 3.4, "Eu–Ta": 3.42}, "lowest_mixture_of_other_formulas": [{"formula": "Eu3TaO6", "space_group": "R-3", "share_of_atoms": 0.667, "formation_energy_eV_per_atom": -3.419, "structure_is_by_analogy": true}, {"formula": "Ce3TaO7", "space_group": "Cmcm", "share_of_atoms": 0.22, "formation_energy_eV_per_atom": -3.746, "structure_is_from": "the Materials Project"}, {"formula": "Ce2O3", "space_group": "Ia-3", "share_of_atoms": 0.1, "formation_energy_eV_per_atom": -3.795, "structure_is_from": "the Materials Project"}, {"formula": "Ta", "space_group": "P-42_1m", "share_of_atoms": 0.013, "formation_energy_eV_per_atom": -0.01, "lies_below_the_elements_reference": true, "structure_is_from": "the Materials Project"}], "energy_above_that_mixture_meV_per_atom": 20}, "notes_on_the_results": {"notes": ["Through its 6 O, Ce shares faces with 2 Eu, edges with 4 Eu, and corners with 2 Eu and 6 Ta. Through its 8 O, Eu shares faces with 1 Ce and 1 Ta, edges with 2 Ce, 4 Eu and 2 Ta, and corners with 1 Ce, 6 Eu and 1 Ta. Through its 6 O, Ta shares faces with 2 Eu, edges with 4 Eu, and corners with 6 Ce and 2 Eu.", "The formation energy is relative to Ce's fitted energy, distorted bcc Eu (antiferromagnetic in r²SCAN), bcc Ta and O₂'s fitted energy.", "Learned potentials relaxed some other structures of this formula and put them higher, and DFT didn't calculate them, so one may still be lower. The nearest is in space group C2/m, and is estimated to lie about 20 meV per atom higher.", "The relaxed crystal is itself among the listed phases, one built by analogy with a form of Eu₂HoTaO₆.", "Going by its formulas, the lowest mixture of competing phases holds more trivalent Eu than the crystal does. r²SCAN binds that ion too weakly, and so puts the crystal too low against that mixture.", "Occupations of the f shells' natural orbitals, out of 1 for each spin, with U = 1 eV on Ce: Ce, majority 0.99, 0.05, 0.04 × 2, 0.01 × 3 and minority 0.03 × 3, 0.01 × 3, 0.00.", "The band gap is direct, at Γ. Both edges of the gap belong to the majority spin. r²SCAN puts europium's filled 4f states too high, so the real gap may be much wider than r²SCAN's."]}, "run_times": {"relaxation_and_ground_state": ["The learned potential PET-OMat, first guess at the structure, which DFT may not use (20 atoms): 15 s on 4 vCPUs (Intel Xeon).", "r²SCAN+U single point, 4 runs (20 atoms, spin-polarised): from 87 s (24 k-points, light settings) to 4.8 min (36 k-points) on 4 vCPUs (Intel Xeon), summing to 11 min.", "r²SCAN+U single point, 27 runs (spin-polarised): from 29 s (20 atoms, 72 k-points, light settings) to 7.7 min (40 atoms, 72 k-points) on 16 vCPUs, summing to 64 min.", "r²SCAN+U search for the lowest filling of the orbitals, 2 runs (20 atoms, 8 k-points, spin-polarised, light settings): 77 s to 1.9 min each on 4 vCPUs (Intel Xeon).", "r²SCAN+U relaxation (20 atoms, 72 k-points, spin-polarised, 6 steps): 5.4 min on 16 vCPUs (Intel Xeon).", "r²SCAN+U single point with band energies, 3 runs (20 atoms, spin-polarised): from 45 s (36 k-points, bands at 16 k-points) to 4.6 min (144 k-points, bands at 149 k-points) on 16 vCPUs (Intel Xeon), summing to 7.8 min.", "r²SCAN+U+SOC single point with band energies, 2 runs (20 atoms, 36 k-points): 9.8 min (bands at 16 k-points) and 23 min (with a search for the band edges over many further k-points) on 16 vCPUs (Intel Xeon).", "Together these used 30 vCPU-hours."]}}